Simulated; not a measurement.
{"formula": "Bi2NiRuO8", "space_group": "Cmmm", "property": "effective masses", "method": {"name": "r²SCAN+U without spin–orbit coupling or phonons, as the bare bands' conductivity masses, averaged over each edge's carriers at 300 K", "program": "The DFT code and BoltzTraP2 26.3.1", "known_error": "We have no test on magnets, whose masses depend strongly on the functional and the U."}, "notes": ["A carrier's mass is the harmonic mean over directions.", "The distance to the next band is the least at one k-point, among the states within 0.1 eV of the edge.", "The masses are averaged over magnetic domains.", "Spin–orbit coupling on its heavy atoms can change the masses markedly.", "The moments are held in their order, which a real crystal may have lost at 300 K. Another order, even of nearly the same energy, can halve or double a heavy mass.", "These masses can depend strongly on the U, and with the same U two codes differed by a quarter in one of our tests. Real carriers in such a crystal may hop as small polarons, which are left out.", "The remaining notes are on the crystal's structure and ground state.", "The magnetic orders were compared without spin–orbit coupling, which is strong on Ru, and can change which is lowest.", "r²SCAN+U can choose the wrong magnetic order, or give one to a crystal that really has none."], "caution": "Some of these results are doubtful; see the notes after them.", "structure": {"cell": {"a": 6.623, "b": 6.685, "c": 6.612}, "sites": [["Bi", "4k", 0, 0, 0.246], ["Ni", "2b", 0.5, 0, 0], ["Ru", "2c", 0.5, 0, 0.5], ["O", "4i", 0, 0.2033, 0], ["O", "4j", 0, 0.2071, 0.5], ["O", "8o", 0.3179, 0, 0.2627]], "relaxed_in": "r²SCAN+U (U = 2.4 eV on Ni)", "starting_structure": "a calculated one from the Alexandria database"}, "values": {"electron_mass_mₑ": 1.5, "electron_masses_by_direction_mₑ": {"along c": 0.97, "along b": 1.2, "along a": 6.2}, "electron_density_of_states_mass_mₑ": 1.9, "effective_density_of_conduction_states_at_300_K_per_cm3": 6.6e+19, "distance_to_the_next_conduction_band_of_its_spin_eV": 0.28, "hole_mass_mₑ": 1.2, "hole_masses_by_direction_mₑ": {"along c": 0.77, "along a": 1.4, "along b": 1.9}, "hole_density_of_states_mass_mₑ": 2.5, "effective_density_of_valence_states_at_300_K_per_cm3": 9.8e+19, "distance_to_the_next_valence_band_of_its_spin_eV": 0.36}, "ground_state": {"method": "r²SCAN+U", "program": "dft", "energy_above_hull_meV_per_atom": 55, "magnetic_order": "antiferromagnetic"}, "notes_on_the_results": {"notes": ["The gap of these bands, 0.26 eV, is well under HSE06's, 0.87, but HSE06 can overstate the gaps of such compounds, so either may be the nearer.", "The real crystal may be a metal, without these band edges.", "The magnetic cell is twice as large as the crystal's primitive cell. That folds the bands, so the next band can be the same one, brought from another wavevector.", "The remaining notes are on the crystal's structure and ground state.", "In its magnetic order, a distortion shifts atoms by up to 0.03 Å, which is averaged out in the structure that is given.", "The crystal has moments on Ru, which has no U, and in our tests on such compounds so narrow a gap in r²SCAN+U was typically a seventh of HSE06's."]}, "run_times": {"this_property": ["r²SCAN+U single point with band energies, 6 runs (24 atoms, 140 k-points, spin-polarised): from 19 s (bands at 1 k-point) to 88 s (bands at 320 k-points) on 16 vCPUs (AMD EPYC), summing to 5.3 min.", "BoltzTraP2, band interpolation and Boltzmann transport (24 atoms, 8 bands, 568 irreducible k-points): 13 s on 4 vCPUs (AMD EPYC).", "Together these used 86 vCPU-minutes."]}}